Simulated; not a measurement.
{"reaction": "TiI4 + SiH4 → TiHI3 + SiH3I", "what": "Exchange of I in titanium tetraiodide with SiH4, giving the hydride and SiH3–I, in the gas", "about": "Each species is calculated as one uncharged molecule in vacuum, in its lowest form found, whatever its form in a real solid, liquid or vapour. Molecules are chosen to fill series, and some have never been made.", "series": ["Exchange of X in TiX4 with SiH4, giving the hydride and SiH3–X, in the gas", "Exchange of I in TiI4 with a co-reactant, in the gas"], "method": {"program": "The DFT code, in Gaussian basis sets, with all electrons and scalar relativity (X2C).", "structures": "Shapes, conformers and spins were searched with the learned potential OrbMol-v2. The lowest few of each spin were then relaxed in PBE0-D3(BJ), which also gave the harmonic vibrations. That used x2c-TZVPPall on C and H, and the energies' basis on other atoms.", "energies": "Single points on those structures, each with a search for lower electronic states, in x2c-TZVPPall (quadruple zeta from K on) with added diffuse functions, and with no counterpoise correction. Open shells are unrestricted, and so is a singlet where that lowers it. Each species has the spin that is lowest in ωB97M-V, which is the main method. ωB97M(2) is a double hybrid.", "CCSD(T)": "On restricted Hartree–Fock orbitals, in x2c-TZVPPall, plus MP2's change on going to x2c-QZVPPall with added diffuse functions. Hf to Hg instead have cc-pwCVTZ-PP and cc-pwCVQZ-PP, with core potentials. The valence is correlated, with any shells just under it, and the rest is frozen. It isn't extrapolated to a complete basis.", "thermal_terms": "An ideal gas at 1 bar, of rigid rotors with PBE0-D3(BJ)'s unscaled harmonic vibrations. The entropy of modes under about 100 cm⁻¹ is damped by Grimme's formula. Only one conformer counts, so entropies and free energies of floppy molecules are rough. All the methods share these terms, and the spin–orbit shift.", "charges_and_bond_orders": "Intrinsic charges and spin populations come from the DFT code's own form of intrinsic atomic orbitals, and bond orders are Wiberg–Mayer indices in similar orbitals.", "spin_orbit_coupling": "Its shift is that of self-consistent two-component PBE0, in a triple-zeta basis with spin–orbit core potentials on heavy atoms. A light degenerate radical has its first-order lowering instead, and a free F, Cl or Br atom has its hydride's shift plus that lowering (an atom's from the DFT code's built-in PBE atom)."}, "check_against_measurements": "This reaction counts as unchecked, as the check had too few cases like it. On 30 measured exchange enthalpies (nearly all the mean, per ligand, of replacing all of a centre's halides, methyls or hydrides with HF or water), ωB97M-V is off by a mean of 5 kJ/mol (11%), and passes the marks that were set beforehand.", "check_of_the_search": "Of 139 random reactions that were searched again, with 2.5 times the effort and other random starts, 0 of 263 species and 2 of 32 saddles came out over 4 kJ/mol lower. The largest fall in a barrier was 41 kJ/mol (13%). The reaction enthalpies moved by a mean of 0.1 kJ/mol (0.04%). That leaves out 1 whose repeat hadn't ended.", "products_less_reactants": {"enthalpy_at_298_K_kJ_per_mol": {"ωB97M-V": 83.8, "PBE0-D3(BJ)": 100.8, "r²SCAN-D4": 110.2, "ωB97M(2)": 123.3, "CCSD(T)": 107.2}, "agreement": "The 5 values agree on its sign. They span 40 kJ/mol, or 47% of ωB97M-V's.", "its_parts_kJ_per_mol": {"ωB97M-V electronic energy": 86.1, "spin–orbit shift": 1.4, "PBE0-D3(BJ) zero-point energy": -1.4, "heating to 298 K": -2.4}, "PBE0-D3(BJ)_entropy_at_298_K_J_per_mol_K": 42, "ωB97M-V_Gibbs_energy_at_1_bar_kJ_per_mol": {"298 K": 71, "500 K": 61, "700 K": 50}, "D3(BJ)_dispersion's_part_of_PBE0's_value_kJ_per_mol": 7.0}, "barrier": {"path": "One step, in the reactant's spin, in which one molecule of silane passes a hydrogen to the centre and takes the ligand, through a four-membered ring. No other mechanism was searched, and one may be faster.", "search": "It's the lowest found in 16 tries with the learned potential OrbMol-v2, refined in PBE0-D3(BJ). It was followed downhill to both sides in PBE0-D3(BJ) too.", "check_against_measurements": "This kind of step is unchecked, as the check had no such case. A check on 9 measured activation energies (of β-hydride elimination from alkyls of B, Al and Ga, and of the decay of SiH4, Si2H6 and GeH4) missed its marks, as only 5 gave a saddle in PBE0. With ωB97M-V added for such saddles, 9 of the same cases give one, and ωB97M-V is off by a mean of 10 kJ/mol (6.3%), and most on Si2H6, whose saddle lies under its products. Its changes between like molecules are 83% off, and too few are clear for a verdict.", "from_the_separate_reactants_to_the_saddle_without_tunnelling": {"enthalpy_at_298_K_kJ_per_mol": {"ωB97M-V": 108.3, "PBE0-D3(BJ)": 90.1, "r²SCAN-D4": 109.0, "ωB97M(2)": 121.3, "CCSD(T)": 110.6}, "agreement": "The 5 values agree on its sign. They span 31 kJ/mol, or 29% of ωB97M-V's.", "its_parts_kJ_per_mol": {"ωB97M-V electronic energy": 105.7, "spin–orbit shift": -0.4, "PBE0-D3(BJ) zero-point energy": 7.1, "heating to 298 K": -4.2}, "PBE0-D3(BJ)_entropy_at_298_K_J_per_mol_K": -137, "ωB97M-V_Gibbs_energy_at_1_bar_kJ_per_mol": {"298 K": 149, "500 K": 178, "700 K": 206}, "D3(BJ)_dispersion's_part_of_PBE0's_value_kJ_per_mol": -22.4}, "saddle_in_PBE0-D3(BJ)": {"imaginary_wavenumber_cm⁻¹": 239, "breaking": [{"bond": "Si–H", "length_Å": 1.637, "order": 0.49}, {"bond": "Ti–I", "length_Å": 2.832, "order": 0.55}], "forming": [{"bond": "Ti–H", "length_Å": 1.808, "order": 0.33}, {"bond": "I–Si", "length_Å": 2.72, "order": 0.52}], "moving_hydrogen's_intrinsic_charge_e": -0.16, "centre's_intrinsic_charge_e": 0.82, "atoms_Å": "Ti 0.000 0.000 0.000; I 1.116 -2.189 0.669; I 0.863 -0.175 -2.692; I 1.494 1.979 0.666; I -1.966 0.117 1.672; Si -1.607 0.721 -1.989; H -1.352 -0.591 -1.045; H -3.049 0.364 -1.914; H -1.488 1.615 -3.167; H -1.067 1.564 -0.833"}}, "rates": {"method": "Transition-state theory for this one path, with no tunnelling or recrossing, for a free precursor molecule in 100 Pa of the co-reactant. It's capped where the step or its reverse would outrun the collisions of hard spheres 5 Å across. It's the forward rate alone, in the high-pressure limit, so a small molecule at a reactor's pressure can be far slower, and a surface far faster. The rates aren't checked against measurements, and an error of 10 kJ/mol changes one 8-fold at 300 °C. The methods share their entropies, whose error can be tenfold too, and isn't in the spread.", "200 °C": {"log10_of_the_rate_per_s": {"ωB97M-V": -9.2, "PBE0-D3(BJ)": -7.2, "r²SCAN-D4": -9.3, "ωB97M(2)": -10.6, "CCSD(T)": -9.5}, "spread_across_methods_in_powers_of_ten": 3.4, "in_ωB97M-V": {"set_by": "the saddle", "ΔH_kJ_per_mol": 108, "log10_of_the_prefactor_of_exp(−ΔH/RT)_per_s": 2.8}}, "300 °C": {"log10_of_the_rate_per_s": {"ωB97M-V": -7.1, "PBE0-D3(BJ)": -5.4, "r²SCAN-D4": -7.1, "ωB97M(2)": -8.2, "CCSD(T)": -7.3}, "spread_across_methods_in_powers_of_ten": 2.8, "in_ωB97M-V": {"set_by": "the saddle", "ΔH_kJ_per_mol": 109, "log10_of_the_prefactor_of_exp(−ΔH/RT)_per_s": 2.9}}, "400 °C": {"log10_of_the_rate_per_s": {"ωB97M-V": -5.5, "PBE0-D3(BJ)": -4.1, "r²SCAN-D4": -5.6, "ωB97M(2)": -6.6, "CCSD(T)": -5.7}, "spread_across_methods_in_powers_of_ten": 2.4, "in_ωB97M-V": {"set_by": "the saddle", "ΔH_kJ_per_mol": 109, "log10_of_the_prefactor_of_exp(−ΔH/RT)_per_s": 2.9}}}, "species": [{"species": "TiI4", "name": "titanium tetraiodide", "formula": "I4Ti", "spin": "singlet", "starts_relaxed": {"by the learned potential": 16, "by DFT, until clearly higher": 3}, "in_PBE0-D3(BJ)": {"bonds_to_the_centre": [{"ligand": "I", "count": 4, "distances_Å": {"Ti–I": 2.528}, "bond_order": 1.17, "relaxed_force_constant_N_per_m": 177, "ligand's_intrinsic_charge_e": -0.21}], "angles_degrees": {"I–Ti–I": [109, 110]}, "centre's_charge_e": {"intrinsic": 0.85, "Bader": 1.71}, "dipole_moment_D": 0.0, "highest_filled_level_eV": -7.77, "orbital_gap_eV": 4.16, "zero_point_energy_kJ_per_mol": 8.7, "entropy_at_298_K_J_per_mol_K": 411, "strongest_harmonic_infrared_bands_[cm⁻¹,km/mol]": [[335, 206]], "atoms_Å": "Ti 0.000 0.000 0.000; I 0.604 -2.451 0.136; I 0.105 0.761 -2.408; I 1.634 1.349 1.380; I -2.341 0.344 0.891"}}, {"species": "SiH4", "name": "silane", "formula": "H4Si", "smiles": "[SiH4]", "spin": "singlet"}, {"species": "TiHI3", "name": "hydridotriiodotitanium", "formula": "HI3Ti", "spin": "singlet", "starts_relaxed": {"by the learned potential": 16, "by DFT, until clearly higher": 3}, "in_PBE0-D3(BJ)": {"bonds_to_the_centre": [{"ligand": "H", "count": 1, "distances_Å": {"Ti–H": 1.658}, "bond_order": 0.87, "relaxed_force_constant_N_per_m": 190, "ligand's_intrinsic_charge_e": -0.21}, {"ligand": "I", "count": 3, "distances_Å": {"Ti–I": 2.525}, "bond_order": 1.15, "relaxed_force_constant_N_per_m": 176, "ligand's_intrinsic_charge_e": -0.24}], "angles_degrees": {"H–Ti–I": [101], "I–Ti–I": [116]}, "centre's_charge_e": {"intrinsic": 0.93, "Bader": 1.74}, "dipole_moment_D": 0.48, "highest_filled_level_eV": -7.87, "orbital_gap_eV": 4.47, "zero_point_energy_kJ_per_mol": 22.6, "entropy_at_298_K_J_per_mol_K": 386, "strongest_harmonic_infrared_bands_[cm⁻¹,km/mol]": [[190, 1], [321, 108], [473, 75], [1829, 98]], "atoms_Å": "Ti 0.000 0.000 0.000; H 0.395 -1.608 0.091; I 0.201 0.418 -2.482; I 1.787 1.035 1.453; I -2.341 -0.006 0.945"}}, {"species": "SiH3I", "name": "iodosilane", "formula": "H3ISi", "spin": "singlet", "starts_relaxed": {"by the learned potential": 16, "by DFT, until clearly higher": 3}, "in_PBE0-D3(BJ)": {"bonds_to_the_centre": [{"ligand": "H", "count": 3, "distances_Å": {"Si–H": 1.48}, "bond_order": 0.94, "relaxed_force_constant_N_per_m": 289, "ligand's_intrinsic_charge_e": -0.11}, {"ligand": "I", "count": 1, "distances_Å": {"Si–I": 2.44}, "bond_order": 1.01, "relaxed_force_constant_N_per_m": 189, "ligand's_intrinsic_charge_e": -0.18}], "angles_degrees": {"H–Si–H": [110], "H–Si–I": [108]}, "centre's_charge_e": {"intrinsic": 0.5, "Bader": 2.59}, "dipole_moment_D": 1.17, "highest_filled_level_eV": -7.75, "orbital_gap_eV": 6.81, "zero_point_energy_kJ_per_mol": 66.1, "entropy_at_298_K_J_per_mol_K": 271, "strongest_harmonic_infrared_bands_[cm⁻¹,km/mol]": [[364, 26], [898, 351], [939, 84], [2236, 64], [2254, 135]], "atoms_Å": "Si 0.000 0.000 0.000; H -0.075 -1.368 -0.560; H -1.355 0.510 0.305; H 0.696 0.907 -0.940; I 1.277 -0.087 2.078"}}], "run_times": ["search over shapes, conformers and spins, with the learned potential OrbMol-v2, 4 runs (5 atoms): 10 to 17 s each on 4 vCPUs (AMD EPYC).", "PBE0-D3(BJ) relaxations and vibrations, in the DFT code (5 atoms): 496 s on 8 vCPUs (AMD EPYC).", "single points in four functionals, with PBE0's charges and bond orders, in the DFT code, 2 runs (5 to 10 atoms): 117 to 234 s each on 8 vCPUs (AMD EPYC).", "PBE0-D3(BJ) relaxations and vibrations, in the DFT code, 3 runs (5 atoms): 10 to 506 s each on 4 vCPUs (AMD EPYC).", "single points in four functionals, with PBE0's charges and bond orders, in the DFT code, 3 runs (5 atoms): 12 to 167 s each on 4 vCPUs (AMD EPYC).", "PBE0 single points without and with spin–orbit coupling, in the DFT code, 4 runs (5 atoms): 2 to 18 s each on 4 vCPUs (AMD EPYC).", "CCSD(T) in a triple-zeta basis, and MP2 in a quadruple-zeta one, in the DFT code, 2 runs (5 atoms): 37 to 76 s each on 16 vCPUs (AMD EPYC).", "CCSD(T) in a triple-zeta basis, and MP2 in a quadruple-zeta one, in the DFT code (5 atoms): 5 s on 4 vCPUs (AMD EPYC).", "CCSD(T) in a triple-zeta basis, and MP2 in a quadruple-zeta one, in the DFT code (5 atoms): 5 s on 8 vCPUs (AMD EPYC).", "search for the saddle point, with the learned potential OrbMol-v2 (10 atoms): 160 s on 4 vCPUs (AMD EPYC).", "PBE0-D3(BJ) saddle search and vibrations, in the DFT code (10 atoms): 680 s on 8 vCPUs (AMD EPYC).", "PBE0 single points without and with spin–orbit coupling, in the DFT code (10 atoms): 16 s on 8 vCPUs (AMD EPYC).", "CCSD(T) in a triple-zeta basis, and MP2 in a quadruple-zeta one, in the DFT code (10 atoms): 155 s on 32 vCPUs (AMD EPYC)."]}